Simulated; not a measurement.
{"formula": "SrPt4Si4", "space_group": "I422", "property": "plasma frequency and Fermi velocity", "method": {"name": "r²SCAN", "program": "The DFT code and BoltzTraP2 26.3.1", "known_error": "In our tests on 28 metals, its plasma frequencies missed the measured ones by 13% in the median and were mostly too high, most of all in the magnets Fe and FeSn, at 1.7 and 2.6 times the measured."}, "notes": ["BoltzTraP2 interpolated the bands from 181 irreducible k-points. The sums over the Fermi surface are at 300 K, without spin–orbit coupling. The plasma frequency is Drude's, unscreened. All electrons are taken to have one mean free path λ, which isn't calculated. Correlations that make electrons heavier are left out."], "values": {"plasma_frequency_eV": 2.5, "rms_fermi_velocity_1e5_m_per_s": 5.63, "resistivity_times_mean_free_path_1e-16_ohm_m2": 46.4, "lowest_plasma_frequency_eV": 2.35, "highest_plasma_frequency_eV": 2.57, "resistivity_times_mean_free_path_along_best_axis_1e-16_ohm_m2": 44.5, "resistivity_times_mean_free_path_along_worst_axis_1e-16_ohm_m2": 50.5}, "structure": {"cell": {"a": 8.38, "c": 4.651}, "sites": [["Sr", "2a", 0, 0, 0], ["Pt", "8j", 0.1744, 0.6744, 0.25], ["Si", "8j", 0.385, 0.885, 0.25]], "relaxed_in": "r²SCAN", "starting_structure": "a calculated one from the Open Quantum Materials Database"}, "ground_state": {"method": "r²SCAN", "program": "dft", "energy_above_hull_meV_per_atom": 0, "magnetic_order": "none"}, "notes_on_the_results": {"notes": ["The plasma frequency is 2.57 eV in the ab plane and 2.35 along c, with a root mean square of 2.50. On their own k-mesh, these sums have 0.14 states per eV and atom at the Fermi level.", "The resistivity times λ is 44.5 × 10⁻¹⁶ Ω m² in the ab plane and 50.5 along c, with a harmonic mean of 46.4.", "The remaining notes are on the crystal's structure and ground state.", "The crystal's relaxation began in space group I4 with 9 atoms in the primitive cell, and ended within 0.03 Å of the higher symmetry of space group I422."]}, "run_times": {"this_property": ["r²SCAN single point with band energies (9 atoms, 320 k-points, bands at 75 k-points): 25 s on 4 vCPUs (AMD EPYC).", "r²SCAN single point with band energies, 2 runs (9 atoms, 320 k-points): 11 s (bands at 181 k-points) and 26 s (bands at 320 k-points) on 16 vCPUs (AMD EPYC).", "BoltzTraP2, band interpolation and Boltzmann transport, 2 runs (9 atoms, 3 bands): 4 s (181 irreducible k-points) and 6 s (75 irreducible k-points) on 4 vCPUs.", "Together these used 12 vCPU-minutes."]}}